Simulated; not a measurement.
{"formula": "BaAl4O7", "space_group": "Pnma", "property": "band gap", "method": {"name": "HSE06, without phonons or spin–orbit coupling, but for the values that name the coupling", "program": "dft", "known_error": "In our tests on crystals other than halides to which it gave 4 to 6 eV, HSE06 missed 14 measured band gaps by 0.4 eV on average, nearly always too narrow, and 28 edges of absorption by as much, either way."}, "values": {"band_gap_eV": 5.54, "gap_type": "direct", "valence_top_at": "Γ", "conduction_bottom_at": "Γ", "least_direct_gap_eV": 5.54, "band_gap_with_spin_orbit_eV": 5.55}, "structure": {"cell": {"a": 5.564, "b": 12.787, "c": 9.199}, "sites": [["Ba", "4c", 0.1293, 0.25, 0.0478], ["Al", "8d", 0.1293, 0.127, 0.6856], ["Al", "8d", 0.1785, 0.0752, 0.3377], ["O", "4c", 0.0564, 0.25, 0.7511], ["O", "8d", 0.0941, 0.6241, 0.726], ["O", "8d", 0.1641, 0.5642, 0.3092], ["O", "8d", 0.2417, 0.117, 0.5122]], "relaxed_in": "r²SCAN", "starting_structure": "a calculated one from the Materials Project"}, "ground_state": {"method": "r²SCAN", "program": "dft", "energy_above_hull_meV_per_atom": 17, "band_gap_eV": 4.48, "magnetic_order": "none"}, "notes_on_the_results": {"notes": ["The gap with spin–orbit coupling is HSE06's, plus the 0.01 eV that the coupling adds to the gap in r²SCAN on this structure."]}, "run_times": {"this_property": ["HSE06 single point with band energies (48 atoms, 8 k-points, bands at 2 k-points): 26 s on 32 vCPUs (AMD EPYC).", "r²SCAN+SOC single point with band energies (48 atoms, 16 k-points, with a search for the band edges over many further k-points): 33 s on 16 vCPUs (AMD EPYC).", "Together these used 23 vCPU-minutes.", "Of these, the runs added for a study of the band edges with spin–orbit coupling (methods run: r²SCAN+SOC) used 8.8 vCPU-minutes.", "A calculation may also rest on runs that weren't added for it."]}}